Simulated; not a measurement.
{"formula": "InGaS2", "space_group": "I4/mcm", "property": "electric field gradients and quadrupole couplings", "method": {"name": "r²SCAN", "program": "dft", "known_error": "In our tests on 74 crystals, 83 quadrupole couplings of various elements lay typically 10% from the measured ones, and within 25% four times in five, though small ones can be far off."}, "notes": ["The gradients are for atoms at rest. Vzz is the tensor's principal value of largest size. A coupling is the size of eQVzz/h, for the isotope's tabulated quadrupole moment Q (Stone, IAEA, INDC(NDS)-0833, 2021).", "Spin–orbit coupling is left out, which can move the gradients at and beside In. In our tests it moved some heavy elements' by next to nothing, and Bi's in Bi₂Se₃ by over half."], "caution": "Some of these results are doubtful; see the notes after them.", "structure": {"cell": {"a": 7.892, "c": 5.907}, "sites": [["In", "4c", 0, 0, 0], ["Ga", "4b", 0, 0.5, 0.25], ["S", "8h", 0.156, 0.656, 0]], "relaxed_in": "r²SCAN", "starting_structure": "a calculated one from the Alexandria database"}, "values": {"sites": {"In": {"Vzz_1e21_V_per_m2": -27.7, "asymmetry": 0.0, "isotope": "115In", "quadrupole_coupling_size_MHz": 517, "highest_NQR_line_MHz": 86.1}, "Ga": {"Vzz_1e21_V_per_m2": -1.65, "asymmetry": 0.0, "Vzz_axis": "along c", "isotope": "69Ga", "quadrupole_coupling_size_MHz": 6.84, "highest_NQR_line_MHz": 3.42}, "S": {"Vzz_1e21_V_per_m2": -5.63, "asymmetry": 0.42, "isotope": "33S", "quadrupole_coupling_size_MHz": 9.44, "highest_NQR_line_MHz": 4.86}}}, "ground_state": {"method": "r²SCAN", "program": "dft", "energy_above_hull_meV_per_atom": 19, "magnetic_order": "none"}, "notes_on_the_results": {"notes": ["By Löwdin's projections, Ga's p orbital along the axis of Vzz holds 0.54 electrons, and the two across it 0.56 each on average. These counts move charge from anions to cations, so they compare only between sites with like neighbours, and to about 0.03 electron. In our tests an imbalance of under 0.2 electron followed the gradient poorly.", "At In and S, a coarser mesh of k-points may change the gradient by up to a quarter, or by 0.04 × 10²¹ V/m² where it is small."]}, "run_times": {"this_property": ["r²SCAN single point with electric field gradients (8 atoms, 14×14×14 k-mesh): 7 s on 16 vCPUs (AMD EPYC).", "r²SCAN single point with electric field gradients (8 atoms, 11×11×11 k-mesh): 20 s on 4 vCPUs (AMD EPYC).", "r²SCAN single point (8 atoms, 500 k-points): 16 s on 4 vCPUs (AMD EPYC).", "Together these used 4.3 vCPU-minutes."]}}